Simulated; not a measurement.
{"formula": "CuMgO2", "space_group": "I4_1/amd", "property": "lattice thermal conductivity", "of": {"temperature_K": 300}, "method": {"name": "the phonons' Boltzmann equation with three-phonon, four-phonon and isotope scattering but none by spins, and wave-like tunnelling between branches, on forces from r²SCAN", "program": "The DFT code, phono3py 4.13 and FourPhonon 1.3, with our own scripts for the force constants", "known_error": "In our test of r²SCAN near 300 K on 44 crystals that are bonded in three dimensions, it lay typically 13% above single crystals' measured values and 50% above polycrystals', and one in ten was off by a factor of 2. None of those was a metal or a magnet, or held hydrogen."}, "notes": ["The conductivity is a mean over directions, for the perfect lattice as it is at 0 K, whether or not that survives to this temperature.", "The force constants were fitted to the forces in 68 randomly displaced supercells, with Born charges found by perturbation theory with PBEsol+U, on the crystal as relaxed in that, with a U of 7 eV on Cu.", "The forces are those of the antiferromagnetic state that was calculated, at 0 K. Heat that the spins carry is left out, and so is their scattering of phonons. That scattering would lower the lattice's part, above all where the spins are disordered. In our test at 300 K, MnF₂, MnO and MnTe, and NiO and Fe₂O₃ with a U, came out at 0.7 to 1.4 times their measured conductivities, but Cr₂O₃ at 3.4 times.", "The strongest bonds set the cubic forces' share, which says little of a loosely held atom.", "The carriers' medians are weighted by the heat that each mode carries, and that of the free path needn't be the product of the other two. These medians follow whichever modes still carry the heat, so more scattering can raise them.", "The carriers' speed along a direction is only its part that way, and the figures that name no direction are of the mean.", "Branches are counted from the lowest at each wavevector.", "The phonons' mesh has 490 wavevectors, and a listed mode's share of the heat is that of all its equivalent wavevectors together. The modes nearest Γ also stand for the longer waves that the mesh misses, so their shares, and those of the lowest frequencies, depend on the mesh.", "Tunnelling between branches is in the conductivity, and is left out of the shares of the heat and of the medians.", "The crystal is taken as perfectly ordered, and any mixing of its elements on one kind of site, as in a solid solution, would usually lower the conductivity, and greatly if their masses differ widely.", "The heat capacity and the diffusivity too are the vibrations' alone.", "Wavevectors q are in the reciprocal axes of the conventional cell.", "The remaining notes are on the crystal's structure and ground state.", "r²SCAN can choose the wrong magnetic order, or give one to a crystal that really has none."], "caution": "The crystal's structure or ground state is in some doubt; see the notes after the results.", "structure": {"origin_choice": 2, "cell": {"a": 5.673, "c": 9.656}, "sites": [["Cu", "8c", 0, 0, 0], ["Mg", "8d", 0, 0, 0.5], ["O", "16h", 0, 0.0132, 0.7201]], "relaxed_in": "r²SCAN", "starting_structure": "a calculated one from the Alexandria database"}, "values": {"conductivity_W_per_m_K": 18, "conductivity_by_axis_W_per_m_K": {"a": 22, "b": 22, "c": 8.3}, "isotopically_pure_conductivity_W_per_m_K": 18, "conductivity_in_100_nm_grains_W_per_m_K": 10, "conductivity_by_axis_within_one_100_nm_grain_W_per_m_K": {"a": 13, "b": 13, "c": 4.7}, "frequency_below_which_heat_is_carried_in_100_nm_grains_cm-1": {"50%": 136, "90%": 355}, "percent_of_heat_by_the_lowest_three_branches_in_100_nm_grains": 47, "lattice_thermal_diffusivity_mm2_per_s": 5.3, "isochoric_heat_capacity_MJ_per_m3_K": 3.33, "heat_carriers": {"median_free_path_nm": 61, "median_speed_km_per_s": 3.6, "median_lifetime_ps": 16, "percent_of_heat_capacity_that_carries_half_the_heat": 0.84}, "heat_carriers_along_the_best_direction": {"median_speed_km_per_s": 3.2, "median_lifetime_ps": 16, "percent_of_heat_capacity_that_carries_half_the_heat": 0.47}, "heat_carriers_along_the_worst_direction": {"median_speed_km_per_s": 2.4, "median_lifetime_ps": 17, "percent_of_heat_capacity_that_carries_half_the_heat": 0.32}, "frequency_below_which_heat_is_carried_cm-1": {"50%": 91, "90%": 268}, "percent_of_heat_by_frequency_cm-1": {"0 to 50": 13, "50 to 100": 45, "100 to 150": 14, "150 to 200": 11, "200 to 250": 5, "250 to 300": 3, "300 to 350": 2, "350 to 400": 2, "over 400": 4}, "percent_of_heat_by_branch": {"1": 23, "2": 24, "3": 19, "4": 1, "5": 5, "6": 6, "7 to 48": 23}, "modes_that_carry_the_most_heat": [{"branch": 3, "at": "q = (1/7, 0, 1/5)", "equivalent_wavevectors": 8, "frequency_cm-1": 81, "speed_km_per_s": 7.8, "lifetime_ps": 26, "percent_of_heat": 6.3}, {"branch": 3, "at": "q = (1/7, 0, 0)", "equivalent_wavevectors": 4, "frequency_cm-1": 73, "speed_km_per_s": 8.4, "lifetime_ps": 34, "percent_of_heat": 6.1}, {"branch": 2, "at": "q = (1/7, 1/7, 1/5)", "equivalent_wavevectors": 8, "frequency_cm-1": 67, "speed_km_per_s": 4.9, "lifetime_ps": 69, "percent_of_heat": 6.1}, {"branch": 2, "at": "q = (1/7, 1/7, 0)", "equivalent_wavevectors": 4, "frequency_cm-1": 62, "speed_km_per_s": 5.1, "lifetime_ps": 99, "percent_of_heat": 5.4}, {"branch": 1, "at": "q = (1/7, 0, 0)", "equivalent_wavevectors": 4, "frequency_cm-1": 31, "speed_km_per_s": 3.7, "lifetime_ps": 96, "percent_of_heat": 3.4}, {"branch": 2, "at": "q = (1/7, 1/7, 2/5)", "equivalent_wavevectors": 8, "frequency_cm-1": 79, "speed_km_per_s": 4.5, "lifetime_ps": 36, "percent_of_heat": 2.2}, {"branch": 3, "at": "q = (1/7, 0, 2/5)", "equivalent_wavevectors": 8, "frequency_cm-1": 98, "speed_km_per_s": 6.0, "lifetime_ps": 16, "percent_of_heat": 1.9}, {"branch": 1, "at": "q = (1/7, 1/7, 0)", "equivalent_wavevectors": 4, "frequency_cm-1": 43, "speed_km_per_s": 3.6, "lifetime_ps": 58, "percent_of_heat": 1.6}], "heat_capacity_weighted_anharmonic_linewidth_percent_of_frequency": 1.2, "cubic_forces_at_classical_thermal_displacements_percent_of_harmonic": 17, "four_phonon_percent_of_heat_carrying_phonons_scattering": 5, "tunnelling_percent_of_conductivity": 4}, "ground_state": {"method": "r²SCAN", "program": "dft", "energy_above_hull_meV_per_atom": 56, "magnetic_order": "antiferromagnetic"}, "notes_on_the_results": {"notes": ["The conductivity would be 5% higher without four-phonon scattering, and unchanged in the relaxation-time approximation.", "Our own correction for the longest sound waves, which phono3py's mesh samples poorly, gives 14% of the conductivity.", "The grains' walls are taken to scatter every phonon. The conductivity in grains includes 0.75 W/(m K) of tunnelling, which was calculated again with the walls' scattering added to the modes' widths. The values by axis within one grain include tunnelling.", "Tunnelling isn't calculated again for the mean values without four-phonon scattering and with one isotope of each element, but is held at 0.75 W/(m K).", "By the fitted force constants, the lowest optical mode at Γ is 118 cm⁻¹, with 91% of its kinetic energy on Cu; and the lowest mode of the waves that double the cell, at the zone-boundary point q = (0, 0, 1), is 96 cm⁻¹, moving the atoms mostly perpendicular to c, with 71% of its kinetic energy on Cu, 18% on O and 11% on Mg. A mode can be low because its atoms are heavy, so these shares needn't show which atom is held most loosely.", "A separate calculation of its harmonic spectrum, by frozen waves, found no imaginary mode at its own wavevectors.", "The remaining notes are on the crystal's structure and ground state.", "Another structure of this formula, one from the Materials Project in space group Cmme, lies 18 meV per atom below the crystal.", "Without a U, the gap in r²SCAN of a compound with moments on an open d shell can be several times too narrow."]}, "run_times": {"this_property": ["Drawing of randomly displaced supercells: 2 s on 4 vCPUs (Intel Xeon).", "r²SCAN single point, 72 runs (spin-polarised): from 12 s (48 atoms, 12 k-points) to 55 s (80 atoms, 12 k-points) on 16 vCPUs, summing to 29 min.", "PBEsol+U single point, 5 runs (16 atoms, spin-polarised): from 6 s (32 k-points, light settings) to 19 s (245 k-points) on 4 vCPUs (AMD EPYC), summing to 52 s.", "PBEsol+U search for the lowest filling of the orbitals, 2 runs (16 atoms, 16 k-points, spin-polarised, light settings): 5 to 8 s each on 4 vCPUs (AMD EPYC).", "PBEsol+U relaxation (16 atoms, 75 k-points, spin-polarised, 6 steps): 21 s on 4 vCPUs (AMD EPYC).", "PBEsol+U single point with band energies, 2 runs (16 atoms, 245 k-points, spin-polarised): 8 s (bands at 29 k-points) and 11 s (bands at 78 k-points) on 16 vCPUs (AMD EPYC).", "PBEsol+U single point with band energies (16 atoms, 245 k-points, bands at 20 k-points, spin-polarised): 16 s on 4 vCPUs (AMD EPYC).", "PBEsol+U DFPT permittivity and Born charges with their ground state (16 atoms, 5×5×5 k-mesh, further k-points of its own for the field's response, spin-polarised): 25 s on 16 vCPUs (AMD EPYC).", "phono3py and FourPhonon, phonon Boltzmann transport with three-phonon scattering and randomly sampled four-phonon processes, after a fit of force constants to given forces (16 atoms, 490 three-phonon q-points): 3.5 min on 16 vCPUs (Intel Xeon).", "Together these used 8.9 vCPU-hours."]}}